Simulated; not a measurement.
{"material": "amorphous Si₁₀Te₉₀", "nominal_atomic_percent": {"Si": 10.0, "Te": 90.0}, "how_its_cells_were_made": "A learned potential (a NEP) cooled 6 melts of about 100 atoms (starting temperature 1200 K) at 0.7 K/ps, under 0.3 GPa, and another, PET-MAD, annealed them. VASP, in r²SCAN+rVV10 without spin, then relaxed each glass's atoms and volume at 0 K. The melts were cooled under a load, which was chosen to bring six trial glasses near their measured densities. So fast a quench leaves more disorder than a real glass has, and the composition may really crystallise or unmix.", "cell": "Number 4 of 6. One cell's values scatter about the glass's.", "atoms_in_the_cell": {"Si": 10, "Te": 90}, "structure": {"method": "A learned potential's quench, last relaxed in r²SCAN+rVV10 by our DFT code.", "cubic_cell_side_angstrom": 15.379, "positions_angstrom": {"Si": [[4.37, 13.03, 5.32], [1.56, 4.14, 0.64], [0.18, 14.38, 10.84], [5.09, 13.82, 13.33], [12.93, 13.47, 12.97], [1.4, 12.38, 2.98], [6.11, 9.32, 9.66], [7.74, 1.23, 1.39], [3.94, 0.88, 11.8], [3.39, 7.07, 14.8]], "Te": [[13.22, 0.22, 4.24], [1.36, 4.72, 5.32], [15.3, 2.89, 2.13], [4.15, 8.02, 8.81], [6.23, 7.29, 3.01], [9.95, 11.12, 13.37], [6.24, 14.58, 1.85], [9.78, 2.81, 13.62], [9.69, 11.87, 7.84], [4.86, 1.31, 6.44], [0.82, 3.7, 13.66], [11.97, 12.53, 6.45], [15.09, 7.7, 13.06], [5.73, 4.74, 11.83], [13.0, 6.19, 0.32], [8.12, 12.06, 11.35], [10.61, 13.81, 13.92], [9.26, 9.88, 5.35], [3.15, 4.08, 7.41], [5.04, 5.12, 14.86], [10.39, 0.98, 7.51], [9.3, 2.04, 10.66], [10.55, 14.97, 5.16], [7.4, 11.49, 4.01], [13.78, 13.92, 1.17], [7.21, 2.08, 14.48], [11.63, 4.39, 4.31], [14.34, 0.2, 12.74], [8.51, 6.67, 14.78], [8.07, 7.86, 8.94], [11.58, 11.26, 2.71], [7.39, 7.95, 6.19], [6.44, 14.49, 5.54], [11.09, 5.09, 7.18], [5.3, 5.37, 6.14], [14.21, 11.97, 14.61], [2.14, 2.19, 3.79], [2.49, 14.45, 6.2], [6.62, 1.76, 8.69], [1.05, 14.47, 1.63], [2.58, 7.46, 12.46], [2.23, 9.93, 9.4], [3.79, 3.31, 1.51], [8.15, 5.21, 2.45], [9.32, 12.7, 2.25], [9.24, 8.53, 1.24], [10.07, 13.7, 10.04], [12.84, 12.26, 10.7], [6.81, 13.03, 15.0], [12.6, 8.16, 4.09], [6.19, 9.59, 12.23], [9.89, 4.7, 10.19], [13.82, 2.81, 10.05], [0.3, 11.88, 11.31], [14.12, 14.46, 8.74], [0.45, 10.3, 1.94], [8.63, 8.08, 12.34], [9.3, 3.19, 6.18], [3.78, 11.85, 12.26], [1.13, 6.12, 9.22], [6.13, 15.06, 11.36], [1.15, 7.43, 6.76], [14.83, 8.45, 10.37], [14.04, 4.95, 8.33], [14.88, 9.74, 4.68], [6.98, 2.8, 3.27], [2.42, 15.23, 10.03], [12.01, 7.49, 13.39], [3.91, 12.03, 3.02], [4.55, 9.18, 0.32], [3.45, 0.18, 14.16], [11.96, 8.17, 10.27], [3.5, 3.3, 11.18], [4.86, 10.75, 6.24], [6.7, 4.51, 8.96], [12.19, 4.37, 11.76], [2.69, 10.93, 14.68], [0.25, 1.32, 7.74], [0.5, 12.56, 5.35], [10.2, 0.77, 1.75], [11.76, 9.63, 0.3], [6.17, 11.61, 8.59], [13.8, 10.41, 7.5], [1.52, 6.66, 1.08], [13.98, 5.8, 3.52], [13.65, 3.59, 14.87], [3.75, 6.26, 3.94], [10.69, 3.39, 1.08], [12.05, 8.26, 7.37], [13.73, 2.32, 5.89]]}}, "density": {"method": "The volume that VASP's r²SCAN+rVV10 gave after the learned potential's quench.", "known_error": "It was about 4% under the measured density in 32 chalcogenide glasses and films.", "g_per_cm3": 5.37}, "thermal_conductivity": {"method": "Calculated by the harmonic theory of Allen and Feldman, in r²SCAN+rVV10 without spin, by our plane-wave PAW DFT code. That relaxed the cell's atoms again at its volume, to 0.003 eV/Å, and found its force constants by perturbation theory, at 300 eV and Γ. They were interpolated to 4×4×4 wavevectors. The long-ranged forces of the Born charges are left out in this cell, where the filled and empty levels at that k-point, which may be a defect's, lie within 0.5 eV, and the levels there are smeared by 0.05 eV. A mode's diffusivity sums its couplings to the others by the heat flux, and we gave that sum's delta function a Gaussian's standard deviation of 0.27 meV, which is four spacings of the lower half of the modes. The modes have Bose–Einstein statistics, and the structure is frozen at every temperature. Anharmonicity, the long free paths of sound waves, any electrons' heat and a film's interfaces are left out.", "known_error": "It usually reads low, and it failed its check on changes. For about 35 chalcogenide glasses and films at room temperature, it gave a median of about 0.75 of the measured value, and 0.6 to 1.15 for eight in ten. Most bulk selenides read about 0.7, as did Ge₂Sb₂Te₅, the best-measured film, while one laboratory's films and two Te-rich glasses mostly read high. It followed the changes among bulk Ge–Ga–Se glasses, but among like tellurides it did worse than assuming none. Other temperatures are unchecked, and many such glasses soften or crystallise below 600 K.", "at_300_k_w_per_m_k": 0.13, "along_x_y_and_z_at_300_k_w_per_m_k": [0.121, 0.115, 0.152], "by_temperature_w_per_m_k": {"100 K": 0.123, "150 K": 0.127, "200 K": 0.129, "250 K": 0.129, "300 K": 0.13, "400 K": 0.13, "500 K": 0.13, "600 K": 0.13}}, "run_times": ["r²SCAN+rVV10 relaxation, perturbation theory and Allen–Feldman sums in our DFT code (100 atoms): 3,220 s on 16 vCPUs (AMD EPYC)."]}